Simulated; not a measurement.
{"what": "The least recoil energy that knocks Br off a surface, as in sputtering and in the ion step of plasma atomic layer etching", "surface": "bare Cu(111), then modified (added Br: 6 in the cell, or 9.1 per nm²)", "kick": "It's given to the Br atom, along the outward normal.", "series": "Other records change the material, its ending, the modifier, its coverage, the kicked atoms or the angle.", "method": "Born–Oppenheimer molecular dynamics in plane-wave PAW DFT, with r²SCAN in VASP, a cutoff of 400 eV and no dipole correction. It has a shifted 2×2 mesh, Gaussian smearing of 0.2 eV, whose free energy it follows, and the PAW files Br and Cu.", "search": "The kicked atoms are given one common velocity, and the rest start still, at 0 K. Velocity Verlet moves them on VASP's forces, with no thermostat and a time step that keeps each move under about 0.1 Å. As bonds stretch, the electrons are solved again from spin-polarised starts, and a lower state is taken. A trial near the threshold then goes back to about where that state became the lower. The energy that it still gains is added to the outward motion of the kicked atoms and their ligands. A trial ends once the leading atom has turned back, or has come clear, with whatever it carries, by 2.5 Å more than the covalent radii's sum and at least 4 Å, or by 0.8 Å less once it's over the whole slab and pulled by under 0.2 eV/Å. One that does neither in 1.6 ps or 700 steps, or that nears the slab's next image, counts as not leaving. One that is clear counts as leaving if it has energy to spare. That is its kinetic energy along the normal, less the binding that remains and the numerical drift of the total energy, of which a hot molecule, or one with atoms that weren't kicked, is charged only its rise's share. The binding comes from the slab and the fragment calculated apart, each neutral and as it stands. Kicks are tried until one that takes it off and one that doesn't lie within 6%. That assumes that a stronger kick never does less, which can fail where the atom runs into others or can take them with it. Where that seemed likely, a weaker kick was tried too.", "limits": "This is one site and one direction, and counts only the first flight. What leaves is taken to be neutral, and the electrons stay in their lowest state that was found. Their total spin is free to change, which a real flight may be too quick for, and would then cost more. There are no vibrations, which would spread the threshold, and no spin–orbit coupling, which would lower it for a heavy open-shell atom. It isn't the ion energy at which sputtering begins, since an ion passes on only part of its energy, and that has to be turned outwards.", "check_against_measurements": "Three thresholds in r²SCAN were checked against electron-beam damage. A threshold's largest part is the energy to free an atom, which was checked by 24 elements' cohesive energies, without zero-point or spin–orbit terms. In r²SCAN those are a mean of 0.36 eV (6%) off, and the differences between elements 0.51 eV (25%), of which 94% have the right sign. The three thresholds meet the marks that were set beforehand, but those differences miss theirs, of 20%, so a comparison between elemental solids is rough. Its bonds to other elements weren't checked.", "slab": "Cu₆₀Br₆, over 66 Å². The slab was cut from the bulk crystal, with 5 atomic layers. The lowest 2 are held at the bulk's places. The modified layer is the lowest, in r²SCAN+rVV10 in our DFT code, of those that learned potentials proposed after 10,321 trial structures. A plasma leaves a layer that is less ordered, and often thicker. Its lattice is r²SCAN+rVV10's, from our DFT code. Its free atoms were relaxed in r²SCAN in VASP, to a largest force of 0.04 eV/Å.", "threshold_in_r²SCAN": {"eV": 2.89, "between_eV": [2.77, 2.922], "found": "where the spare energy vanishes, by interpolation", "the_Br_leaves_just_above_it_as": "Br", "ratio_to_the_frozen_removal_energy": 1.23}, "the_kicked_atoms": {"about": "In r²SCAN, before the kick. Bonds are judged by distance, up to 1.25 times the covalent radii's sum, but none is counted between a compound's cations, and only one for an H on a non-metal. Bader's charges scatter by about 0.1 e between like atoms.", "kicked_mass_Da": 79.9, "depth_of_the_Br_under_the_highest_atom_Å": 0.0, "bonds_to_the_rest_Å": {"Br–Cu": [2.29]}, "Bader_charges_e": {"the_kicked_Br": -0.52, "mean_of_the_atoms_that_hold_it": {"Cu": 0.53}}}, "frozen_removal_energy": {"about": "The energy to take the kicked atoms far away with every atom frozen, theirs and the slab's, as single points on the r²SCAN structure. The slab and the free atoms are each neutral, and each the lowest that a few starting spins led to. The other methods start from r²SCAN's electronic states, and only rVV10 has long-range dispersion. Nothing relaxes, so it's more than a desorption energy.", "eV": {"r²SCAN": 2.35, "r²SCAN+rVV10": 2.49, "PBEsol": 2.56, "RPBE": 1.98}, "the_methods": "agree that it costs energy", "spread_eV": 0.58, "spread_%_of_r²SCAN's": 24.6, "moments_in_r²SCAN_μB": {"free Br": 1, "the slab that is left": 0.0}}, "trials_in_r²SCAN": [{"kick_eV": 2.77, "outcome": "Br comes clear, but would fall back", "after_fs": 217, "steps_calculated": 43, "highest_rise_Å": 2.94, "kinetic_energy_along_the_normal_eV": 0.17, "binding_that_remains_eV": 0.36, "spare_eV": -0.2, "gained_by_changes_of_spin_state_eV": 0.05, "drift_of_the_total_energy_%_of_the_kick": 0.4}, {"kick_eV": 2.922, "outcome": "Br leaves", "after_fs": 184, "steps_calculated": 40, "highest_rise_Å": 2.88, "kinetic_energy_along_the_normal_eV": 0.37, "binding_that_remains_eV": 0.38, "spare_eV": 0.05, "gained_by_changes_of_spin_state_eV": 0.04, "drift_of_the_total_energy_%_of_the_kick": -2.1}, {"kick_eV": 3.59, "outcome": "Br leaves", "after_fs": 124, "steps_calculated": 32, "highest_rise_Å": 2.71, "kinetic_energy_along_the_normal_eV": 1.24, "binding_that_remains_eV": 0.39, "spare_eV": 0.9, "gained_by_changes_of_spin_state_eV": 0.04, "drift_of_the_total_energy_%_of_the_kick": -1.5}], "the_slowest_flight_that_left": {"about": "In r²SCAN, after the kick of 2.922 eV. The rise, the kinetic energy and the pull are along the normal, for the centre of mass of the kicked atoms with any ligands that hung on them, less any that have broken away. Their moment is that within the PAW spheres, which hold only part of it.", "columns": ["fs", "rise_Å", "kinetic_energy_eV", "the_cell's_potential_energy_eV", "pull_back_eV_per_Å", "moment_μB"], "rows": [[22.33, 0.57, 2.32, 0.56, 1.48, 0.0], [42.46, 1.01, 1.7, 1.08, 1.31, 0.0], [71.3, 1.53, 1.1, 1.56, 1.0, 0.0], [106.13, 2.04, 0.7, 1.88, 0.64, 0.36], [147.98, 2.53, 0.46, 2.1, 0.35, 0.4]], "hardest_pull_eV_per_Å": 1.48, "at_a_rise_of_Å": 0.57, "as_Br_comes_clear": {"angle_from_the_normal_deg": 24, "kinetic_energy_of_its_sideways_motion_eV": 0.07, "kinetic_energy_of_the_slab_eV": 0.3, "largest_move_of_an_atom_of_the_slab_Å": 0.6}}, "least_energy_of_a_particle_that_could_give_the_kick": {"about": "By the kinematics of one elastic head-on collision, from the r²SCAN threshold. They hold only for one direct hit from behind the atom, as by an electron that has crossed a thin foil, and aren't thresholds for a plasma's ions.", "an_ion_eV": {"He": 15.9, "Ne": 4.49, "Ar": 3.25, "Kr": 2.89, "Xe": 3.07}, "an_electron_keV": 96.2}, "tests_of_the_method": {"The frozen removal energy in r²SCAN on a shifted 4×4 mesh": {"eV": 2.37, "difference_eV": 0.02, "difference_%": 0.9}}, "structure": {"about": "In Å, with atoms counted from 0.", "cell": [[8.721, 0.0, 0.0], [-4.36, 7.553, 0.0], [0.0, 0.0, 26.4]], "symbols": ["Cu", "Cu", "Cu", "Cu", "Cu", "Cu", "Cu", "Cu", "Cu", "Cu", "Cu", "Cu", "Cu", "Cu", "Cu", "Cu", "Cu", "Cu", "Cu", "Cu", "Cu", "Cu", "Cu", "Cu", "Cu", "Cu", "Cu", "Cu", "Cu", "Cu", "Cu", "Cu", "Cu", "Cu", "Cu", "Cu", "Cu", "Cu", "Cu", "Cu", "Cu", "Cu", "Cu", "Cu", "Cu", "Cu", "Cu", "Cu", "Cu", "Cu", "Cu", "Cu", "Cu", "Cu", "Cu", "Cu", "Cu", "Cu", "Cu", "Cu", "Br", "Br", "Br", "Br", "Br", "Br"], "positions": [[-1.454, 2.518, 2.0], [-1.454, 5.035, 2.0], [-3.634, 6.294, 2.0], [0.727, 1.259, 2.0], [0.727, 3.776, 2.0], [2.907, 0.0, 2.0], [2.907, 2.518, 2.0], [2.907, 5.035, 2.0], [0.727, 6.294, 2.0], [5.087, 1.259, 2.0], [5.087, 3.776, 2.0], [7.267, 0.0, 2.0], [-0.727, 1.259, 4.056], [-0.727, 3.776, 4.056], [-2.907, 5.035, 4.056], [1.454, 0.0, 4.056], [1.454, 2.518, 4.056], [-0.727, 6.294, 4.056], [3.634, 1.259, 4.056], [3.634, 3.776, 4.056], [1.454, 5.035, 4.056], [5.814, 0.0, 4.056], [5.814, 2.518, 4.056], [3.634, 6.294, 4.056], [0.001, -0.008, 6.117], [-0.005, 2.518, 6.127], [-2.178, 3.773, 6.121], [-2.185, 6.294, 6.13], [2.174, 1.25, 6.121], [-0.007, 5.027, 6.116], [4.353, -0.003, 6.114], [4.362, 2.521, 6.111], [2.179, 3.776, 6.105], [2.181, 6.289, 6.134], [6.543, 1.258, 6.133], [4.358, 5.031, 6.135], [-3.641, 6.289, 8.226], [0.708, 1.233, 8.186], [-1.464, 2.507, 8.233], [-1.455, 5.026, 8.193], [2.901, -0.016, 8.229], [0.726, 3.781, 8.187], [0.721, 6.297, 8.167], [5.086, 1.241, 8.174], [2.907, 2.505, 8.155], [2.898, 5.021, 8.222], [7.261, -0.012, 8.2], [5.094, 3.756, 8.199], [-2.917, 5.005, 10.245], [1.462, -0.011, 10.321], [-0.738, 1.245, 10.267], [-0.768, 3.748, 10.273], [-0.721, 6.296, 10.226], [1.451, 2.525, 10.158], [1.45, 5.047, 10.248], [6.5, 3.661, 12.525], [3.643, 1.198, 10.19], [3.598, 3.735, 10.223], [3.644, 6.237, 10.269], [5.819, 2.475, 10.289], [4.181, 2.379, 12.237], [-3.62, 5.741, 12.438], [-2.302, -0.083, 11.588], [8.654, 5.06, 12.289], [6.922, 2.679, 14.554], [0.823, 1.583, 12.239]], "held_atoms": [0, 1, 2, 3, 4, 5, 6, 7, 8, 9, 10, 11, 12, 13, 14, 15, 16, 17, 18, 19, 20, 21, 22, 23], "kicked_atoms": [64], "direction_of_the_kick": [0, 0, 1], "moves_of_over_0.2_Å_by_the_end_of_the_trial_at_2.922_eV": {"Cu 55": [-0.04, -0.07, 0.59], "Br 60": [0.39, -0.01, 0.4], "Br 62": [-0.09, -0.22, 0.04], "Br 63": [-0.28, -0.27, 0.34], "Br 64": [-0.23, 0.51, 2.88]}}, "run_times": ["r²SCAN relaxation in VASP (66 atoms): 2,372 s on 32 vCPUs (AMD EPYC).", "single point in VASP (r²SCAN), 7 runs (65 to 66 atoms): 643 to 1,949 s each on 32 vCPUs (AMD EPYC, Intel Xeon).", "single points of a free atom or molecule in VASP, in several spin states (r²SCAN) (1 atoms): 54 s on 16 vCPUs (AMD EPYC).", "a leg of a r²SCAN trajectory in VASP, 8 runs (66 atoms): 3,709 to 6,463 s each on 32 vCPUs (AMD EPYC).", "single points in VASP (r²SCAN, r²SCAN+rVV10, PBEsol, RPBE), 2 runs (65 to 66 atoms): 411 to 725 s each on 32 vCPUs (AMD EPYC).", "single points of a free atom or molecule in VASP, in several spin states (r²SCAN, r²SCAN+rVV10, PBEsol, RPBE) (1 atoms): 83 s on 16 vCPUs (AMD EPYC).", "r²SCAN single point in VASP, with Bader's charges by critic2 (66 atoms): 485 s on 32 vCPUs (Intel Xeon)."]}